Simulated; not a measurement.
{"formula": "FeGeOSe", "space_group": "Pca2_1", "property": "band gap", "method": {"name": "HSE06, without phonons or spin–orbit coupling", "program": "dft", "known_error": "In our tests on 44 magnetic insulators of 3d metals, HSE06 missed the measured gap, mostly an edge of absorption, by 0.7 eV on average, and was usually too wide."}, "notes": ["Whether the gap is direct is judged in the zone of the magnetic cell, which is twice as large as the crystal's primitive cell and folds its bands.", "The remaining notes are on the crystal's structure and ground state.", "r²SCAN+rVV10 can choose the wrong magnetic order, or give one to a crystal that really has none."], "caution": "The crystal's structure or ground state is in some doubt; see the notes after the results.", "values": {"band_gap_eV": 1.73, "gap_type": "indirect", "least_direct_gap_eV": 1.92}, "structure": {"cell": {"a": 5.726, "b": 8.923, "c": 5.711}, "sites": [["Fe", "4a", 0.0874, 0.049, 0], ["Ge", "4a", -0.0034, 0.6829, 0.1286], ["O", "4a", 0.0878, 0.0997, 0.6708], ["Se", "4a", 0.0656, 0.7166, 0.6871]], "relaxed_in": "r²SCAN+rVV10", "starting_structure": "a calculated one from the Open Quantum Materials Database"}, "ground_state": {"method": "r²SCAN+rVV10", "program": "dft", "energy_above_hull_meV_per_atom": 224, "band_gap_eV": 0.87, "magnetic_order": "antiferromagnetic"}, "notes_on_the_results": {"notes": ["The remaining notes are on the crystal's structure and ground state.", "The crystal's relaxation moved far from the starting structure."]}, "run_times": {"this_property": ["HSE06 single point with band energies (32 atoms, 12 k-points, bands at 10 k-points, spin-polarised): 1.9 min on 32 vCPUs (AMD EPYC)."]}}